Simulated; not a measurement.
{"formula": "FeSeO4", "space_group": "Pnma", "property": "effective masses", "method": {"name": "r²SCAN+U without spin–orbit coupling or phonons, as the bare bands' conductivity masses, averaged over each edge's carriers at 300 K", "program": "The DFT code and BoltzTraP2 26.3.1"}, "notes": ["A carrier's mass is the harmonic mean over directions.", "The distance to the next band is the least at one k-point, among the states within 0.1 eV of the edge.", "The moments are held in their order, which a real crystal may have lost at 300 K. Another order, even of nearly the same energy, can halve or double a heavy mass.", "These masses can depend strongly on the U, and with the same U two codes differed by a quarter in one of our tests. Real carriers in such a crystal may hop as small polarons, which are left out.", "The remaining notes are on the crystal's structure and ground state.", "In our tests on oxides, the gap in r²SCAN with a U missed measured ones by 0.5 eV on average, and was about as often too wide as too narrow.", "r²SCAN+U can choose the wrong magnetic order, or give one to a crystal that really has none."], "caution": "Some of these results are doubtful; see the notes after them.", "structure": {"cell": {"a": 9.181, "b": 6.833, "c": 4.959}, "sites": [["Fe", "4a", 0, 0, 0], ["Se", "4c", 0.1796, 0.25, 0.4762], ["O", "4c", 0.1194, 0.25, 0.7909], ["O", "4c", 0.361, 0.25, 0.4524], ["O", "8d", 0.125, 0.0484, 0.3295]], "relaxed_in": "r²SCAN+U (U = 2.5 eV on Fe)", "starting_structure": "a guess, made by putting other elements into another crystal's structure, and relaxing or resizing it with learned potentials"}, "values": {"electron_mass_mₑ": 0.52, "electron_masses_by_direction_mₑ": {"along a": 0.45, "along c": 0.54, "along b": 0.58}, "electron_density_of_states_mass_mₑ": 0.51, "effective_density_of_conduction_states_at_300_K_per_cm3": 9.1e+18, "conduction_bottom_at": "Γ", "distance_to_the_next_conduction_band_of_its_spin_eV": 1.16, "hole_mass_mₑ": 28, "hole_masses_by_direction_mₑ": {"along c": 18, "along b": 32, "along a": 49}, "hole_density_of_states_mass_mₑ": 15, "effective_density_of_valence_states_at_300_K_per_cm3": 1.5e+21, "valence_top_at": "Γ", "distance_to_the_next_valence_band_of_its_spin_eV": 0.0}, "ground_state": {"method": "r²SCAN+U", "program": "dft", "energy_above_hull_meV_per_atom": 76, "magnetic_order": "antiferromagnetic"}, "notes_on_the_results": {"on_the_method": {"known_error": "We have no test on magnets or on bands as narrow as its holes', whose masses depend strongly on the functional and the U, and whose real carriers often hop as small polarons."}}, "run_times": {"this_property": ["r²SCAN+U single point with band energies, 5 runs (24 atoms, 120 k-points, spin-polarised): from 22 s (bands at 124 k-points) to 2.2 min (bands at 320 k-points) on 16 vCPUs, summing to 6.3 min.", "BoltzTraP2, band interpolation and Boltzmann transport (24 atoms, 6 bands, 257 irreducible k-points): 3 s on 4 vCPUs (AMD EPYC).", "Together these used 1.7 vCPU-hours."]}}